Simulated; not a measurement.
{"formula": "Sc2GaAl", "space_group": "Pmma", "property": "Bader charges", "method": {"name": "r²SCAN, with Bader's analysis of the density", "program": "our DFT code", "known_error": "In our tests on over 100 crystals, our DFT code's and VASP's mean charges of an element differed by 0.01 e in the median, and by about 0.3 e at most, in perchlorates, where our DFT code's match a calculation with all the electrons."}, "notes": ["A Bader charge is not an oxidation state: in a salt it's usually smaller, and in an alloy it also counts how the atoms share the space.", "Our own script averages the atoms' charges, and gives any maximum of the density on a bond between two like atoms of a non-metal or metalloid to those atoms.", "Electrons between the atoms, as in an electride, count as an atom's unless the density has a maximum there."], "values": {"mean_charges_e": {"Sc": 1.32, "Ga": -1.44, "Al": -1.21}, "mean_basin_volumes_Å3": {"Sc": 12.5, "Ga": 25.5, "Al": 25.2}}, "structure": {"cell": {"a": 4.739, "b": 3.368, "c": 9.478}, "sites": [["Sc", "2e", 0.25, 0, 0.122], ["Sc", "2e", 0.25, 0, 0.6297], ["Ga", "2f", 0.25, 0.5, 0.8732], ["Al", "2f", 0.25, 0.5, 0.3793]], "relaxed_in": "r²SCAN", "starting_structure": "a calculated one from the Alexandria database"}, "ground_state": {"method": "r²SCAN", "program": "our DFT code", "energy_above_hull_meV_per_atom": 54, "magnetic_order": "none"}, "run_times": {"this_property": ["Our DFT code, r²SCAN single point with Bader charges (8 atoms, 576 k-points): 18 s on 4 vCPUs (AMD EPYC)."]}}